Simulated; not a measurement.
{"formula": "C38H24Co2N6O10", "space_group": "P-1", "property": "magnetic ground state among collinear orders", "method": {"name": "r²SCAN+rVV10", "program": "dft", "known_error": "On insulators without a U in our tests, it told rightly whether a magnet has a net moment or is an antiferromagnet in 124 of 135, missed measured ordered moments by 0.4 μB on average, and gave an order to 9 of 22 that really have none. Its competing phases and elements may have used any of our builds. Put on one zero, their energies agreed within 0.13 meV per atom in nine of ten, but about one magnetic run in fifty ended in another state."}, "notes": ["The moments are spins alone, and a site's is that within a sphere whose radius is about 0.4 of its atom's shortest bond.", "A label such as N3 counts that element's sites, in the structure's order.", "Without a U, the gap in r²SCAN+rVV10 of a compound with moments on an open d shell can be several times too narrow."], "caution": "Some of these results are doubtful; see the notes after them.", "structure": {"cell": {"a": 7.305, "b": 9.62, "c": 11.879, "alpha": 106.01, "beta": 103.98, "gamma": 90.88}, "sites": [["N", "2i", 0.1599, 0.2811, 0.2417], ["N", "2i", 0.211, 0.8464, 0.5451], ["N", "2i", 0.3101, 0.9032, 0.0537], ["H", "2i", 0.0257, 0.5929, 0.468], ["H", "2i", 0.1377, 0.9661, 0.3574], ["H", "2i", 0.1018, 0.1666, 0.3539], ["H", "2i", 0.1928, 0.4107, 0.9015], ["H", "2i", 0.2197, 0.7791, 0.5992], ["H", "2i", 0.2406, 0.4092, 0.1457], ["H", "2i", 0.3003, 0.6958, 0.0707], ["H", "2i", 0.3359, 0.3063, 0.534], ["H", "2i", 0.3457, 0.1155, 0.0523], ["H", "2i", 0.4231, 0.8021, 0.7499], ["H", "2i", 0.4814, 0.5654, 0.3192], ["H", "2i", 0.4714, 0.2369, 0.7241], ["Co", "2i", 0.0734, 0.8244, 0.9022], ["C", "2i", 0.0075, 0.6485, 0.3988], ["C", "2i", 0.0356, 0.2124, 0.7801], ["C", "2i", 0.0557, 0.1353, 0.8749], ["C", "2i", 0.0708, 0.8586, 0.3371], ["C", "2i", 0.0977, 0.4221, 0.7182], ["C", "2i", 0.0971, 0.7876, 0.4269], ["C", "2i", 0.1157, 0.3543, 0.8095], ["C", "2i", 0.1769, 0.5756, 0.7437], ["C", "2i", 0.1896, 0.2556, 0.3496], ["C", "2i", 0.2665, 0.3916, 0.2343], ["C", "2i", 0.3078, 0.98, 0.5918], ["C", "2i", 0.3218, 0.3373, 0.4519], ["C", "2i", 0.3646, 0.8058, 0.1148], ["C", "2i", 0.3903, 0.0394, 0.1035], ["C", "2i", 0.4007, 0.4788, 0.3325], ["C", "2i", 0.4313, 0.0141, 0.7185], ["C", "2i", 0.4306, 0.4541, 0.446], ["C", "2i", 0.4803, 0.9147, 0.784], ["C", "2i", 0.4908, 0.8428, 0.2275], ["O", "2i", 0.0574, 0.9991, 0.843], ["O", "2i", 0.0679, 0.2117, 0.9826], ["O", "2i", 0.1946, 0.6195, 0.6575], ["O", "2i", 0.2162, 0.6544, 0.8544], ["O", "2i", 0.3007, 0.0709, 0.5363]], "relaxed_in": "r²SCAN+rVV10", "starting_structure": "a measured one from the Crystallography Open Database"}, "values": {"magnetic_order": "ferromagnetic", "kind_of_order_is_decided_in_this_method": false, "net_moment_μB_per_formula_unit": 3.0, "magnetisation_T": 0.09, "site_moments_μB": {"N3": 0.03, "Co": 2.5, "O1": 0.05, "O2": 0.04, "O4": 0.05}, "list_of_orders": [{"order": "spins opposed in none of the Co–Co pairs at 3.87 Å, none at 6.61 Å, all at 7.38 Å and all at 9.66 Å", "energy_meV_per_magnetic_atom": -0.1}, {"order": "spins opposed in none of the Co–Co pairs at 3.87 Å, none at 6.61 Å, none at 7.38 Å and all at 9.66 Å", "energy_meV_per_magnetic_atom": -0.1}, {"order": "spins opposed in none of the Co–Co pairs at 3.87 Å, all at 6.61 Å, all at 7.38 Å and none at 9.66 Å", "energy_meV_per_magnetic_atom": -0.1}, {"order": "spins opposed in none of the Co–Co pairs at 3.87 Å, all at 6.61 Å, none at 7.38 Å and none at 9.66 Å", "energy_meV_per_magnetic_atom": -0.1}, {"order": "parallel spins", "energy_meV_per_magnetic_atom": 0}, {"order": "spins opposed in all of the Co–Co pairs at 3.87 Å, all at 6.61 Å, all at 7.38 Å and all at 9.66 Å", "energy_meV_per_magnetic_atom": 3.0}]}, "ground_state": {"method": "r²SCAN+rVV10", "program": "dft", "energy_above_hull_meV_per_atom": 208}, "notes_on_the_results": {"notes": ["The formula unit of a net moment is C19H12CoN3O5.", "By their coarse meshes of k-points, the list's energies can be several meV off.", "The magnetic order is undecided, since the lowest states are too close to rank with confidence. One of them has opposed spins and no net moment, and the values are for another.", "No state is clearly lower than this one, of those found from 17 collinear starts. The list's distances and energies, per Co, are from rougher runs with fewer k-points, on the structure relaxed from parallel spins. With the full k-points, and relaxed only where that promised a gain, the best other state lies 0.1 meV per Co lower. That is so slight that parallel spins are shown by convention. The gap depends on the order: in r²SCAN+rVV10 and on the same k-points, another state, with opposed spins and no net moment, has a gap that is 0.05 eV wider. The list leaves out further states, from 0.0 up."]}}